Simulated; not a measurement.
{"material": "A free film of α (corundum, R-3c) Al2O3 with (10-10) faces, 9 layers of cations thick, at its crystal's own lattice, bare", "series": ["A free film of α (corundum, R-3c) Al2O3 with (10-10) faces, at its crystal's own lattice, bare. What changes is the thickness.", "A free film of a compound in the phase α (corundum, R-3c) with (10-10) faces, 9 layers of cations thick, at its crystal's own lattice, bare. What changes is the compound."], "method": "Plane-wave PAW DFT in VASP 6.6.1, with static nuclei and a 600 eV cutoff, on a neutral periodic film of Al36O54 with 14 Å of vacuum and a dipole correction. It was cut from the crystal's r²SCAN+rVV10 structure (indexed on a cell of 4.750, 4.750 and 12.963 Å at 90.0°, 90.0° and 120.0°), with a face of 4.750 × 12.963 Å at 90.0°. Energies are on a 2×1 k-mesh that is shifted off Γ. Levels are on a 4×2 one with Γ, which can miss a band's edge, and so are HSE06's energies, as differences from r²SCAN+rVV10's. One-shot HSE06 is HSE06's energy and levels on r²SCAN+rVV10's orbitals, without self-consistency. There is no vibrational energy, substrate or electrode. The learned potential PET-MAD, with an electrostatic term of ours, relaxed 1016 arrangements of a face on 3 cuts of the crystal, with the inside held, and then 61 whole films. It also relaxed 13 starts made from the forms that like films take at another thickness or strain, in a smaller cell or in a like compound. With steps from PET-MAD, r²SCAN+rVV10 relaxed 3 structures, and this is the lowest that keeps the phase. The others ended +0.09 and +0.12 eV from it. No larger cell was searched, and no other phase unless this film or a like one fell into it. Every atom was free, with no symmetry. The other functionals' values are single points on that structure and on its crystal's. By our own marks, a film keeps its phase if at most a twentieth of its middle layers' bonds break, as few are new, and as vectors they lie within 0.35 Å of the crystal's on average. A bond that moves by over 1.2 Å counts as broken.", "known_errors": ["r²SCAN+rVV10's bare surface energies, as means over Wulff shapes, against 17 measured on oxides, nearly all by calorimetry on powders: 28% off on average (our mark is 25%), and 7 are too large in size; the changes between them are 79% off (mark 50%), and 37 of 49 go the right way. This missed our marks. The measurements disagree too: monoclinic ZrO2 has 3.45 J/m² by its heat of solution (Radha et al., 2009), and 1.93 by that of adsorbing water (Drazin and Castro, 2015).", "r²SCAN+rVV10's shifts of the outer atoms, against 18 from diffraction on TiO2, Al2O3, MgO and ZnO: 64% off on average (our mark is 40%), and 12 are too large in size; 16 of 18 have the right sign. This missed our marks.", "The crystals' ionisation energies in HSE06, one-shot or self-consistent, against 9 from photoemission on oxides and GaN: 7% off on average (our mark is 10%), and 3 are too large in size; the changes between them are 71% off (mark 50%), and 24 of 27 go the right way. This missed our marks.", "A search with twice the effort, from another seed, found a lower form, by over 0.02 J/m², in 0 of 40 bare films that keep their phase. The largest gain was 0.00 J/m², or 0% of their mean surface energy.", "The records give the forms so found, but a film with no such start may have missed as much.", "In PBEsol, Quantum ESPRESSO's energies for each area differ from VASP's by 1.1% on average, in 82 of our bare films.", "On average over the 27 of our bare Al2O3 films that had both, one-shot HSE06 differs from self-consistent HSE06 by 0.2% in the energy for each area, +0.06 eV (+0.8%) in the ionisation energy and -0.01 eV (-0.2%) in the gap."], "thickness_at_the_crystal's_density_nm": 1.23, "r²SCAN+rVV10_phase": "Of the 120 bonds that its middle has as cut, it has broken 0, and it has made 0 new. As vectors they lie 0.09 Å from the crystal's. The coordination there is 5.8. So it keeps its phase.", "energies": {"about": "The film's energy over that of its crystal, for the area of its two faces, so it's their mean.", "surface_energy_J_per_m2": {"r²SCAN+rVV10": 2.661, "r²SCAN": 2.403, "PBEsol": 2.298, "LDA": 2.603, "one-shot HSE06": 2.228, "spread_as_percent_of_the_main_value": 16}, "the_compound's_usual_phase": "α (corundum, R-3c)", "the_film's_energy_over_that_phase's_crystal_meV_per_cation": {"r²SCAN+rVV10": 568.1, "r²SCAN": 513.0, "PBEsol": 490.7, "LDA": 555.7, "one-shot HSE06": 475.7}}, "r²SCAN+rVV10_stress": {"about": "The film's stress beyond its crystal's, as the mean of its two faces. It's positive where a face would shrink, and x is along the cell's first axis.", "surface_stress_N_per_m": {"xx": 2.99, "yy": 4.8, "xy": 0.0}}, "levels_eV": {"the_top's_vacuum_over_the_bottom's": {"r²SCAN+rVV10": 0.0, "r²SCAN": 0.0, "PBEsol": 0.0, "LDA": 0.0}, "about_the_edges": "Against the vacuum beside each face. The film's own edges are its last filled and first empty levels, wherever in the film they lie. The crystal's edges are those of the bulk, placed by the mean potential at the middle layers' cations, so they leave out surface states and confinement.", "the_film's_own_edges": {"r²SCAN+rVV10": {"top": {"ionisation_energy": 7.23, "electron_affinity": 2.68}, "bottom": {"ionisation_energy": 7.22, "electron_affinity": 2.68}, "gap": 4.55}, "one-shot HSE06": {"top": {"ionisation_energy": 8.08, "electron_affinity": 2.53}, "bottom": {"ionisation_energy": 8.08, "electron_affinity": 2.53}, "gap": 5.55}}, "the_crystal's_edges": {"r²SCAN+rVV10": {"top": {"ionisation_energy": 7.89, "electron_affinity": 0.7}, "bottom": {"ionisation_energy": 7.89, "electron_affinity": 0.7}, "gap": 7.19}, "one-shot HSE06": {"top": {"ionisation_energy": 8.7, "electron_affinity": 0.56}, "bottom": {"ionisation_energy": 8.7, "electron_affinity": 0.56}, "gap": 8.14}}}, "r²SCAN+rVV10_structure": {"about": "Coordinations are Hoppe's effective ones, with their weighted bond lengths. An anion's charge is Bader's, with its hydrogens'. A face's anions are those down to 1.2 Å under its outer layer of cations.", "space_group_within_0.05_A": "P2/c", "its_cut_leaves_two_like_faces": true, "the_crystal": {"coordination": 5.8, "bond_A": 1.899, "bader_charge_e": 2.52, "anions": ["6 O on 4 cations at 1.91 Å, -1.68 e"]}, "layers_of_cations_from_the_top": {"coordination": [3.8, 5.0, 5.5, 5.7, 5.9, 5.7, 5.5, 5.0, 3.8], "bond_A": [1.806, 1.876, 1.889, 1.897, 1.904, 1.897, 1.889, 1.876, 1.806], "bader_charge_e": [2.49, 2.51, 2.51, 2.52, 2.52, 2.52, 2.51, 2.51, 2.49]}, "spacings_between_them_A": [1.377, 1.466, 1.333, 1.391, 1.39, 1.333, 1.466, 1.377], "their_changes_from_the_crystal's_percent": [0.4, 6.9, -2.8, 1.4, 1.4, -2.8, 6.9, 0.4], "each_face's_anions_and_any_foreign_ones_inside": {"top": ["2 O on 2 cations at 1.76 Å, -1.63 e", "4 O on 3 cations at 1.88 Å, -1.66 e"], "bottom": ["2 O on 2 cations at 1.76 Å, -1.63 e", "4 O on 3 cations at 1.88 Å, -1.66 e"]}, "cell_A": [[4.75, 0.0, 0.0], [0.0, 12.963, 0.0], [0.0, 0.0, 26.6]], "fractional_positions": {"O": "0.4024 0.4552 0.7360; 0.5997 0.9552 0.7359; 0.6988 0.2193 0.7162; 0.3027 0.7194 0.7162; 0.1582 0.0848 0.6995; 0.8433 0.5848 0.6995; 0.2694 0.2784 0.6639; 0.7320 0.7784 0.6639; 0.2980 0.5733 0.6529; 0.7034 0.0734 0.6529; 0.3242 0.9060 0.6520; 0.6772 0.4061 0.6520; 0.1746 0.0820 0.6049; 0.8267 0.5819 0.6049; 0.8280 0.2446 0.6022; 0.1733 0.7446 0.6022; 0.1873 0.4204 0.6012; 0.8139 0.9204 0.6012; 0.3555 0.9155 0.5555; 0.6457 0.4155 0.5555; 0.2995 0.2506 0.5530; 0.7017 0.7506 0.5530; 0.3414 0.5844 0.5461; 0.6598 0.0844 0.5461; 0.8476 0.2518 0.5051; 0.1535 0.7518 0.5051; 0.1971 0.0840 0.5000; 0.8040 0.5841 0.5000; 0.1536 0.4163 0.4949; 0.8475 0.9163 0.4949; 0.3414 0.5838 0.4539; 0.6597 0.0838 0.4539; 0.2993 0.9175 0.4470; 0.7018 0.4175 0.4470; 0.3555 0.2526 0.4446; 0.6456 0.7526 0.4446; 0.8139 0.2477 0.3988; 0.1871 0.7477 0.3988; 0.1732 0.4235 0.3978; 0.8278 0.9235 0.3978; 0.1744 0.0862 0.3952; 0.8266 0.5862 0.3951; 0.3241 0.2620 0.3480; 0.6769 0.7620 0.3480; 0.2978 0.5947 0.3471; 0.7031 0.0947 0.3471; 0.2690 0.8897 0.3361; 0.7319 0.3897 0.3361; 0.1578 0.0833 0.3005; 0.8430 0.5833 0.3005; 0.6984 0.9487 0.2838; 0.3024 0.4487 0.2838; 0.4016 0.7128 0.2641; 0.5987 0.2128 0.2640", "Al": "0.4763 0.5809 0.7126; 0.5253 0.0809 0.7126; 0.5081 0.3419 0.7059; 0.4934 0.8419 0.7059; 0.0292 0.6917 0.6649; 0.9723 0.1917 0.6649; 0.0240 0.9917 0.6501; 0.9774 0.4918 0.6501; 0.4833 0.3139 0.6055; 0.5179 0.8139 0.6055; 0.4884 0.5181 0.5993; 0.5129 0.0182 0.5993; 0.0033 0.1487 0.5531; 0.9978 0.6487 0.5531; 0.9923 0.3520 0.5515; 0.0088 0.8520 0.5515; 0.4998 0.6864 0.5014; 0.5013 0.1864 0.5014; 0.5000 0.4817 0.4986; 0.5011 0.9817 0.4986; 0.0089 0.3161 0.4486; 0.9922 0.8161 0.4486; 0.0031 0.0194 0.4469; 0.9979 0.5194 0.4469; 0.5126 0.1500 0.4007; 0.4883 0.6500 0.4007; 0.5179 0.3542 0.3945; 0.4831 0.8542 0.3945; 0.0238 0.1763 0.3499; 0.9771 0.6763 0.3499; 0.0289 0.4764 0.3351; 0.9719 0.9764 0.3351; 0.5076 0.8262 0.2941; 0.4931 0.3262 0.2941; 0.4760 0.5872 0.2875; 0.5248 0.0872 0.2874"}}, "run_times": ["a crystal's r²SCAN+rVV10 relaxation in VASP, with steps from PET-MAD (10 atoms): 409 s on 8 vCPUs (AMD EPYC).", "a search of the faces with the learned potential PET-MAD, 4 runs (90 atoms): 432 to 1,053 s each on 16 vCPUs (AMD EPYC, Intel Xeon).", "a film's r²SCAN+rVV10 relaxation in VASP, with steps from PET-MAD, 3 runs (90 atoms): 544 to 937 s each on 32 vCPUs (AMD EPYC).", "relaxations with the learned potential PET-MAD, 4 runs (90 atoms): 44 to 87 s each on 8 vCPUs (AMD EPYC).", "a film's single points in VASP, in r²SCAN+rVV10, r²SCAN, PBEsol and the LDA, with Bader's charges by critic2 (90 atoms): 747 s on 32 vCPUs (Intel Xeon).", "a film's one-shot HSE06 single point in VASP, after one in r²SCAN+rVV10 (90 atoms): 1,536 s on 32 vCPUs (AMD EPYC).", "a crystal's single points in VASP, in r²SCAN+rVV10, r²SCAN, PBEsol and the LDA, with Bader's charges by critic2, 2 runs (10 atoms): 185 to 321 s each on 8 vCPUs (AMD EPYC).", "a crystal's one-shot HSE06 single point in VASP, after one in r²SCAN+rVV10 (10 atoms): 375 s on 16 vCPUs (AMD EPYC).", "a crystal's one-shot HSE06 single point in VASP, after one in r²SCAN+rVV10 (10 atoms): 212 s on 8 vCPUs (AMD EPYC)."]}